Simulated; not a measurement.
{"formula": "Bi", "space_group": "R-3m", "property": "the elastic constants, and the bulk, shear and Young's moduli", "method": {"name": "small strains, starting from the crystal as relaxed in BLYP", "program": "our DFT code", "run_in": "BLYP", "as_run": ["Our DFT code strained the relaxed crystal, in BLYP."], "by_quantity": ["bulk modulus: BLYP, Hill's mean"], "in_general": "The cell is strained slightly along each independent direction, its atoms are relaxed, and the elastic constants are read from the stresses, in the ground state's own method and magnetic order. The moduli are Hill's means for a dense polycrystal at 0 K. They say how a perfect crystal gives at first, and nothing of when it yields or breaks. Our DFT code, VASP or ABINIT gives the forces and stresses, and our own scripts fit the constants to them. Outside our DFT code they also relax the atoms, and they correct VASP's stress for its cutoff."}, "notes": ["Our DFT code strained the relaxed crystal, in BLYP."], "caution": "Some of these results are doubtful; see the notes after them.", "values": {"bulk_modulus_in_GPa": 14, "shear_modulus_in_GPa": 6, "Young's_modulus_in_GPa": 16}, "structure": {"cell": {"a": 4.633, "c": 13.793}, "sites": [["Bi", "6c", 0, 0, 0.2255]], "relaxed_in": "BLYP", "starting_structure": "a measured one from the Crystallography Open Database"}, "notes_on_the_results": {"notes": ["Elastic constants in GPa (atoms relaxed under strains of about 2%, x along a and y in the plane of a and b): C₁₁ = 48.6, C₁₂ = 16.1, C₁₃ = 9.6, C₃₃ = 8.5, C₄₄ = 2.4, C₁₄ = −2.0.", "A polycrystal, by Hill's mean: bulk modulus 14.0 GPa, shear modulus 6.2 GPa, Young's modulus 16.3 GPa, Poisson's ratio 0.31. The crystal is so anisotropic that the mean is only a rough guide, since Reuss's and Voigt's bounds put the bulk modulus between 8.4 and 19.5 GPa and the shear modulus between 3.6 and 8.9 GPa."]}, "run_times": {"this_calculation": ["Our DFT code, BLYP relaxation in a fixed cell for the elastic constants, 4 runs (2 atoms, 18×18×18 k-mesh, 4 steps): 23 to 37 s each on 16 vCPUs, summing to 1.9 min."]}}